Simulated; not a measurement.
{"formula": "Rb2Na2TeS", "space_group": "P4mm", "property": "effective masses", "method": {"name": "r²SCAN+rVV10 without spin–orbit coupling or phonons, as the bare bands' conductivity masses, averaged over each edge's carriers at 300 K", "program": "The DFT code and BoltzTraP2 26.3.1", "known_error": "In our tests against HSE06 with spin–orbit coupling, r²SCAN's mean masses were 8% off for the electrons of 12 semiconductors and 13% off for the holes of nine, which were mostly too light."}, "notes": ["A carrier's mass is the harmonic mean over directions.", "The distance to the next band is the least at one k-point, among the states within 0.1 eV of the edge.", "Spin–orbit coupling on its heavy atoms can change the masses markedly.", "Spin–orbit coupling splits a degenerate valence top, and can make the holes' density-of-states mass lighter.", "The remaining notes are on the crystal's structure and ground state.", "The gap in r²SCAN+rVV10 is typically 20 to 30% too narrow, by our tests.", "With spin–orbit coupling a gap in r²SCAN+rVV10 is usually too narrow, so it needn't be nearer the real one than the gap without."], "structure": {"cell": {"a": 4.897, "c": 7.964}, "sites": [["Rb", "1a", 0, 0, 0], ["Rb", "1b", 0.5, 0.5, 0.2972], ["Na", "2c", 0.5, 0, 0.6833], ["Te", "1a", 0, 0, 0.4509], ["S", "1b", 0.5, 0.5, 0.8704]], "relaxed_in": "r²SCAN+rVV10", "starting_structure": "a calculated one from the Open Quantum Materials Database"}, "values": {"electron_mass_mₑ": 0.28, "electron_masses_by_direction_mₑ": {"in the ab plane": 0.3, "along c": 0.26}, "electron_density_of_states_mass_mₑ": 0.28, "effective_density_of_conduction_states_at_300_K_per_cm3": 3.6e+18, "conduction_bottom_at": "Γ", "distance_to_the_next_conduction_band_eV": 1.03, "hole_mass_mₑ": 1.5, "hole_masses_by_direction_mₑ": {"in the ab plane": 1.0, "along c": 28}, "hole_density_of_states_mass_mₑ": 4.6, "effective_density_of_valence_states_at_300_K_per_cm3": 2.5e+20, "valence_top_at": "Z", "distance_to_the_next_valence_band_eV": 0.0}, "ground_state": {"method": "r²SCAN+rVV10", "program": "dft", "energy_above_hull_meV_per_atom": 26, "magnetic_order": "none"}, "notes_on_the_results": {"notes": ["Two bands meet at the valence top, to within 5 meV."]}, "run_times": {"this_property": ["r²SCAN+rVV10 single point with band energies, 2 runs (6 atoms, 75 k-points): 10 s (bands at 1 k-point) and 15 s (bands at 40 k-points) on 4 vCPUs (Intel Xeon).", "r²SCAN+rVV10 single point with band energies, 5 runs (6 atoms, 75 k-points): from 6 s (bands at 140 k-points) to 13 s (bands at 253 k-points) on 16 vCPUs, summing to 48 s.", "BoltzTraP2, band interpolation and Boltzmann transport (6 atoms, 4 bands, 635 irreducible k-points): 18 s on 4 vCPUs (AMD EPYC).", "Together these used 16 vCPU-minutes."]}}